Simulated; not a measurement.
{"formula": "BaMgSe2", "space_group": "Cmcm", "property": "spin–orbit splittings at the band edges", "method": {"name": "r²SCAN with spin–orbit coupling", "program": "dft", "known_error": "In our tests on 11 semiconductors with no atom heavier than tellurium, r²SCAN's split-off energies were typically 5% under the measured ones (in Carrier and Wei, arXiv:cond-mat/0403409), while its gaps are usually too narrow, and its spin splittings have had only one test against measurement (Sakano et al., arXiv:1205.3005)."}, "notes": ["The bands, and so the gap, were made self-consistent with spin–orbit coupling, with no atom moved.", "The crystal has an inversion, which with time reversal keeps every level twofold, so no band's spins are split.", "Coordinates of k are in the reciprocal axes of the conventional cell.", "The remaining notes are on the crystal's structure and ground state.", "The gap in r²SCAN+rVV10 is typically 20 to 30% too narrow, by our tests."], "structure": {"cell": {"a": 4.306, "b": 14.663, "c": 7.44}, "sites": [["Ba", "4c", 0, 0.3818, 0.25], ["Mg", "4c", 0, 0.1177, 0.25], ["Se", "4a", 0, 0, 0], ["Se", "4c", 0, 0.7117, 0.25]], "relaxed_in": "r²SCAN+rVV10", "starting_structure": "a calculated one, made by putting other elements into a structure from the Materials Project or the Crystallography Open Database and relaxing it with the learned potential PET-OMat"}, "values": {"r²SCAN_gap_without_the_coupling_eV": 2.37, "r²SCAN_gap_with_the_coupling_eV": 2.32, "valence_top_at": "Γ", "conduction_bottom_at": "zone-boundary point k = (0, 1, 0)", "valence_spin_splitting_meV": 0, "valence_spin_splitting_coefficient_α_eV_Å": 0, "conduction_spin_splitting_meV": 0, "conduction_spin_splitting_coefficient_α_eV_Å": 0}, "ground_state": {"method": "r²SCAN+rVV10", "program": "dft", "energy_above_hull_meV_per_atom": 28, "magnetic_order": "none"}, "notes_on_the_results": {"notes": ["Without the coupling, neither edge is a threefold level that lies clear of the other bands, so no split-off energy is given."]}, "run_times": {"this_property": ["r²SCAN single point, 2 runs (8 atoms): 9 s (48 k-points) and 11 s (160 k-points) on 4 vCPUs (AMD EPYC).", "r²SCAN single point with band energies, 2 runs (8 atoms, 48 k-points): 9 s (bands at 8 k-points) and 20 s (bands at 71 k-points) on 4 vCPUs (AMD EPYC).", "r²SCAN+SOC single point with band energies (8 atoms, 48 k-points, with a search for the band edges over many further k-points): 15 s on 16 vCPUs (AMD EPYC).", "Together these used 7.3 vCPU-minutes."]}}